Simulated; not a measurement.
{"formula": "FePd2Au2", "space_group": "I4/mmm", "property": "Bader charges", "method": {"name": "r²SCAN, with Bader's analysis of the density", "program": "our DFT code", "known_error": "In our tests on over 100 crystals, our DFT code's and VASP's mean charges of an element differed by 0.01 e in the median, and by about 0.3 e at most, in perchlorates, where our DFT code's match a calculation with all the electrons."}, "notes": ["A Bader charge is not an oxidation state: in a salt it's usually smaller, and in an alloy it also counts how the atoms share the space.", "Our own script averages the atoms' charges, and gives any maximum of the density on a bond between two like atoms of a non-metal or metalloid to those atoms.", "Electrons between the atoms, as in an electride, count as an atom's unless the density has a maximum there.", "The values leave out spin–orbit coupling.", "The remaining notes are on the crystal's structure and ground state.", "r²SCAN puts the magnetic metals Cr, Fe and Co too low in energy beside many of their compounds, so one that has been made can seem unstable, most of all where that element is among its competing phases.", "r²SCAN can give a metal moments that are too large, or that the real one lacks, and can choose the wrong order."], "caution": "The crystal's structure or ground state is in some doubt; see the notes after the results.", "values": {"mean_charges_e": {"Fe": 0.77, "Pd": -0.3, "Au": -0.08}, "mean_basin_volumes_Å3": {"Fe": 10.4, "Pd": 16.0, "Au": 17.7}}, "structure": {"cell": {"a": 2.907, "c": 18.445}, "sites": [["Fe", "2a", 0, 0, 0], ["Pd", "4e", 0, 0, 0.4142], ["Au", "4e", 0, 0, 0.1939]], "relaxed_in": "r²SCAN", "starting_structure": "a calculated one from the Alexandria database"}, "ground_state": {"method": "r²SCAN", "program": "our DFT code", "energy_above_hull_meV_per_atom": 3, "magnetic_order": "antiferromagnetic", "kind_of_order_is_decided_in_this_method": false}, "notes_on_the_results": {"notes": ["The remaining notes are on the crystal's structure and ground state.", "The magnetic order is undecided, since the lowest states are too close to rank with confidence."]}, "run_times": {"this_property": ["Our DFT code, r²SCAN single point with Bader charges (10 atoms, 576 k-points, spin-polarised): 28 s on 16 vCPUs (AMD EPYC)."]}}